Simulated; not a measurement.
{"formula": "BaPtO3", "space_group": "P6_3mc", "property": "effective masses", "method": {"name": "r²SCAN without spin–orbit coupling or phonons, as the bare bands' conductivity masses, averaged over each edge's carriers at 300 K", "program": "The DFT code and BoltzTraP2 26.3.1"}, "notes": ["A carrier's mass is the harmonic mean over directions.", "The distance to the next band is the least at one k-point, among the states within 0.1 eV of the edge.", "Spin–orbit coupling on its heavy atoms can change the masses markedly.", "Coordinates of k are in the reciprocal axes of the conventional cell.", "The remaining notes are on the crystal's structure and ground state.", "In our tests on compounds of Rh, Ir, Pd, Pt or Au with oxygen or a halogen, the gap in r²SCAN was typically 30 to 50% narrower than HSE06's, which may itself be too wide.", "With spin–orbit coupling a gap in r²SCAN is usually too narrow, so it needn't be nearer the real one than the gap without."], "caution": "Some of these results are doubtful; see the notes after them.", "values": {"electron_mass_mₑ": 2.2, "electron_masses_by_direction_mₑ": {"in the ab plane": 4.3, "along c": 1.1}, "electron_density_of_states_mass_mₑ": 8.4, "effective_density_of_conduction_states_at_300_K_per_cm3": 6.1e+20, "conduction_bottom_at": "near k = (0.5, 0, 0.41)", "distance_to_the_next_conduction_band_eV": 0.0, "hole_mass_mₑ": 3.1, "hole_masses_by_direction_mₑ": {"in the ab plane": 10, "along c": 1.3}, "hole_density_of_states_mass_mₑ": 8.4, "effective_density_of_valence_states_at_300_K_per_cm3": 6.1e+20, "valence_top_at": "M", "distance_to_the_next_valence_band_eV": 0.0}, "structure": {"cell": {"a": 5.703, "c": 5.557}, "sites": [["Ba", "2b", "1/3", "2/3", 0], ["Pt", "2a", 0, 0, 0.1271], ["O", "6c", 0.1502, 0.8498, 0.3757]], "relaxed_in": "r²SCAN", "starting_structure": "a calculated one from the Alexandria database"}, "ground_state": {"method": "r²SCAN", "program": "dft", "energy_above_hull_meV_per_atom": 23, "magnetic_order": "none"}, "notes_on_the_results": {"notes": ["The remaining notes are on the crystal's structure and ground state.", "The crystal lies 23 meV per atom above another structure of this formula, one built by analogy with a form of BaMnO₃, in space group P6_3cm."], "on_the_method": {"known_error": "We have no test on bands as narrow as its holes', whose masses depend strongly on the functional, and whose real carriers often hop as small polarons."}}, "run_times": {"this_property": ["r²SCAN single point with band energies, 2 runs (10 atoms, 4×4×4 k-mesh): 8 s (bands at 50 k-points) and 17 s (bands at 140 k-points) on 4 vCPUs (AMD EPYC).", "r²SCAN single point with band energies, 4 runs (10 atoms, 4×4×4 k-mesh): from 9 s (bands at 250 k-points) to 15 s (bands at 320 k-points) on 16 vCPUs (AMD EPYC), summing to 48 s.", "BoltzTraP2, band interpolation and Boltzmann transport (10 atoms, 6 bands, 649 irreducible k-points): 39 s on 4 vCPUs (Intel Xeon).", "Together these used 17 vCPU-minutes."]}}